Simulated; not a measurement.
{"material": "amorphous SiO₂/largely crystalline HfO₂ with an oxide layer of 50% Ba and 50% Tl, at 10.9×10¹⁴ cations/cm²", "family": "thinner and thicker dipole layers between amorphous silica and largely crystalline hafnia", "design": {"dopant": "Tl", "codopant": "Ba", "share": 50, "cations": 12}, "added_cations_1e14_per_cm2": {"Ba": 5.44, "Tl": 5.44}, "method": "Learned potentials made this structure. NEP89 quenched the two films, and PET-MAD relaxed them, and then, with every mass set to 25 u, melted the middle of the stack at 5000 K, held it at 3200 K for 4.5 ps, cooled it to 1400 K in 9 ps and then to 100 K, and relaxed it. r²SCAN at 500 eV (PAW, Γ point, dipole correction) then relaxed it for up to 12 steps, towards 0.12 eV/Å. Atoms tagged 0 stayed where the potentials put them, and those tagged 2 moved as one body. The undoped stacks' and crystalline oxides' values were calculated beforehand in the DFT code, with the same PAW files. A threshold shift is the vacuum step of a blank, which is the same stack with a layer of HfO₂, less this stack's. The blank's layer has as many cations as this one. What HSE06 adds to the blank is taken from a blank with eight. No cell was tested for whether bonds still join the silica to the hafnia.", "check_against_measurements": "At this dose the method failed its check. With La, Al and Y, mean shifts from the blank were 0.37 V off, where predicting no shift gives 0.29, though the three came out in the measured order. From the stack with no layer, which wasn't the check's zero, they were 0.20 V off. The measured values were interpolated or scaled from other doses, and the other elements and quantities are unchecked at this one. No measured shift was compared for Ba. No measured shift was compared for Tl.", "limits": "There is no silicon channel, gate metal or fixed charge, and the layer was put at the interface by hand. The potentials have no explicit long-range electrostatics. PET-MAD's energies favour large dipoles more than r²SCAN's do, so it probably exaggerates differences between layers. The slab's free faces can set its gap. The melt's height is fixed by an assumed volume for each oxide, which the added thickness mostly repeats.", "note": "This is one small glass. Its step scatters from glass to glass by 0.6 to 1.2 V, depending on the layer, so only the mean of many is a prediction. A state's shares are as the DFT code divides it among the atoms, and another division would give other shares.", "zero_of_the_shifts": "The blank only adds HfO₂ to HfO₂, which should shift nothing, yet its vacuum step lies 0.41 ± 0.05 V from that of the stack with no layer, for an unknown cause. So the zero of these shifts is unsure by about that much, and those from the blank were mostly more negative than the measured ones.", "threshold_shift_of_all_cells_V": {"mean": -1.543, "standard_error": 0.081, "cells": 124, "mean_from_the_stack_with_no_layer": -1.138}, "r2SCAN": {"vacuum_step_hafnia_less_silica_eV": -0.363, "slab_gap_eV": 2.971, "highest_filled_state_shares": {"O": 0.67, "Si": 0.01, "Hf": 0.01, "Ba": 0.03, "Tl": 0.28}, "lowest_empty_state_shares": {"O": 0.28, "Si": 0.0, "Hf": 0.02, "Ba": 0.13, "Tl": 0.57}, "threshold_shift_V": -1.393, "largest_force_left_eV_per_angstrom": 0.311, "dopants": {"Ba": {"effective_coordination_number": 5.32, "oxygen_bond_angstrom": 2.706, "share_of_its_oxygens_on_Si": 0.59, "share_of_its_oxygens_on_Hf": 0.37}, "Tl": {"effective_coordination_number": 2.86, "oxygen_bond_angstrom": 2.529, "share_of_its_oxygens_on_Si": 0.33, "share_of_its_oxygens_on_Hf": 0.6}}, "Si_O_Si_bridges": 44, "oxygens_on_one_Si": 8, "O_O_bonds": 0}, "structure_from_the_learned_potentials": {"cell_angstrom": [10.5, 10.5, 31.0], "elements": "O O O O O O O O O Si O O Si Si O Si Si Si O O O O O O O Si O O O O O Si O O O O O O O O O O Si Si Si O Si O O O Si O O O Si Si O O Si Si Si O Si O Si Si O O Si O Si Si O Hf O O Hf Hf Hf O O Hf Hf O O O O Hf O O O O Hf Hf Hf Hf Hf O O O O Hf Hf O O O Hf O Hf O O O Hf Hf O O Hf O O Hf O Hf O O O Hf Hf O O O O O O Hf O O O O O O O O O O Ba Tl O Tl Ba Ba O Tl O O Tl Tl Ba O O O O O Ba Ba Tl", "tags": "011011101101010001010010001001110010000111001101111111010001000001001111211122121221111211221111112221122222122211212222221212211111221222121111111111111111111111111", "positions_angstrom": [[2.528, 2.356, 7.882], [2.721, 7.888, 11.083], [9.972, 1.002, 10.422], [9.384, 2.866, 5.609], [2.836, 2.075, 12.639], [1.366, 5.35, 13.091], [9.42, 6.021, 12.512], [5.701, 1.542, 8.267], [4.202, 2.08, 10.41], [1.516, 7.591, 10.043], [9.777, 0.232, 5.879], [0.871, 6.221, 10.64], [1.121, 2.605, 8.656], [10.038, 2.065, 11.716], [4.651, 5.591, 5.339], [5.046, 5.304, 8.493], [5.757, 1.38, 6.654], [9.879, 9.937, 9.888], [10.267, 6.33, 7.695], [10.384, 3.684, 11.599], [6.161, 8.542, 7.997], [0.676, 4.146, 8.499], [0.412, 1.367, 12.875], [8.3, 8.687, 6.327], [2.06, 7.514, 8.48], [2.782, 2.344, 6.263], [2.681, 0.034, 11.027], [6.246, 7.569, 5.554], [6.214, 5.723, 7.462], [8.786, 9.298, 10.847], [0.634, 8.949, 10.135], [0.286, 5.292, 11.888], [2.756, 3.814, 5.575], [6.211, 10.37, 6.18], [6.817, 2.108, 10.503], [10.495, 1.789, 7.814], [9.468, 9.701, 8.333], [2.093, 6.323, 6.17], [4.251, 1.66, 6.041], [4.581, 9.247, 9.896], [1.601, 2.281, 10.193], [6.646, 7.992, 10.711], [6.706, 8.83, 6.5], [8.045, 3.649, 6.195], [3.646, 9.236, 11.232], [6.032, 2.259, 13.034], [3.29, 5.213, 6.158], [7.856, 8.101, 13.012], [8.533, 2.085, 12.332], [4.953, 6.594, 9.471], [2.817, 1.633, 11.07], [5.538, 4.034, 9.376], [6.86, 10.415, 12.125], [7.832, 6.073, 14.645], [1.117, 7.121, 7.209], [7.026, 1.559, 12.039], [1.428, 1.684, 5.614], [7.371, 4.934, 5.367], [9.78, 4.975, 8.461], [1.737, 1.577, 13.815], [6.162, 5.963, 5.856], [6.855, 2.518, 6.219], [9.676, 9.382, 6.762], [8.59, 4.231, 7.635], [10.389, 1.69, 6.183], [5.614, 8.104, 9.449], [3.717, 4.89, 7.688], [0.492, 8.458, 6.517], [7.507, 8.968, 11.713], [9.056, 5.26, 9.847], [5.524, 2.405, 9.591], [8.838, 6.992, 13.784], [3.537, 9.115, 25.661], [6.93, 4.024, 19.212], [0.075, 0.297, 21.969], [6.155, 7.892, 20.346], [1.788, 2.714, 25.231], [1.788, 7.963, 25.228], [8.784, 1.912, 21.406], [7.04, 6.674, 25.597], [2.304, 5.643, 19.772], [3.537, 5.299, 24.13], [5.288, 7.962, 25.229], [0.053, 2.849, 21.508], [6.913, 2.79, 21.469], [5.143, 0.104, 20.093], [7.026, 5.717, 22.079], [0.041, 0.049, 24.13], [3.656, 7.85, 21.565], [8.792, 0.404, 20.0], [0.036, 3.865, 25.654], [5.287, 9.429, 23.841], [1.716, 1.716, 21.488], [5.271, 1.612, 21.561], [3.31, 9.433, 20.388], [7.149, 9.596, 20.221], [5.272, 6.546, 21.49], [6.756, 5.131, 17.553], [0.039, 6.675, 25.597], [3.539, 1.425, 25.603], [1.788, 4.178, 23.839], [5.545, 1.079, 18.239], [10.473, 9.685, 20.127], [8.79, 9.433, 23.837], [1.79, 1.452, 23.649], [8.791, 6.704, 23.643], [8.788, 2.712, 25.224], [0.039, 9.116, 25.655], [3.546, 4.041, 20.25], [7.035, 3.863, 25.65], [5.285, 1.45, 23.643], [7.039, 1.423, 25.594], [8.74, 6.499, 21.375], [1.928, 6.603, 21.491], [5.288, 6.701, 23.645], [3.559, 2.773, 21.804], [5.286, 2.713, 25.224], [8.787, 4.182, 23.836], [8.794, 1.453, 23.641], [0.037, 5.298, 24.129], [1.79, 6.7, 23.645], [7.038, 0.047, 24.128], [4.335, 0.911, 16.787], [3.538, 3.866, 25.656], [4.275, 9.134, 12.672], [7.037, 5.298, 24.128], [3.538, 0.048, 24.134], [0.062, 5.804, 21.879], [2.099, 2.817, 19.649], [6.847, 10.012, 18.249], [6.829, 2.459, 17.725], [3.5, 0.256, 22.034], [1.791, 9.427, 23.837], [8.789, 7.965, 25.225], [6.969, 0.192, 21.95], [3.538, 6.674, 25.6], [0.038, 1.424, 25.6], [5.286, 4.18, 23.834], [3.553, 5.35, 21.998], [7.038, 9.114, 25.654], [8.328, 5.514, 19.773], [8.634, 2.917, 19.583], [0.172, 9.545, 18.206], [1.349, 8.232, 20.523], [7.292, 5.0, 11.387], [8.634, 6.537, 17.05], [8.866, 8.37, 20.65], [0.205, 4.558, 15.128], [1.468, 7.326, 17.759], [1.938, 8.082, 13.881], [5.248, 5.245, 19.926], [0.088, 4.16, 19.074], [1.795, 0.277, 20.01], [3.47, 8.819, 18.543], [6.886, 3.808, 15.424], [8.925, 1.319, 17.611], [4.879, 0.42, 14.315], [1.61, 2.685, 14.977], [2.2, 0.197, 14.496], [10.05, 7.627, 14.585], [5.032, 2.671, 19.579], [3.099, 6.766, 15.874], [1.872, 0.922, 17.264], [5.179, 7.295, 17.478], [3.584, 4.865, 14.489]]}, "structure_after_r2SCAN": {"cell_angstrom": [10.5, 10.5, 31.0], "elements": "O O O O O O O O O Si O O Si Si O Si Si Si O O O O O O O Si O O O O O Si O O O O O O O O O O Si Si Si O Si O O O Si O O O Si Si O O Si Si Si O Si O Si Si O O Si O Si Si O Hf O O Hf Hf Hf O O Hf Hf O O O O Hf O O O O Hf Hf Hf Hf Hf O O O O Hf Hf O O O Hf O Hf O O O Hf Hf O O Hf O O Hf O Hf O O O Hf Hf O O O O O O Hf O O O O O O O O O O Ba Tl O Tl Ba Ba O Tl O O Tl Tl Ba O O O O O Ba Ba Tl", "tags": "011011101101010001010010001001110010000111001101111111010001000001001111211122121221111211221111112221122222122211212222221212211111221222121111111111111111111111111", "positions_angstrom": [[2.528, 2.356, 7.882], [2.703, 7.87, 11.05], [9.891, 0.999, 10.36], [9.384, 2.866, 5.609], [2.783, 1.998, 12.624], [1.056, 5.261, 12.884], [9.329, 6.287, 12.225], [5.701, 1.542, 8.267], [4.172, 2.085, 10.396], [1.5, 7.602, 10.015], [9.777, 0.232, 5.879], [0.891, 6.2, 10.489], [1.121, 2.605, 8.656], [9.9, 2.012, 11.679], [4.651, 5.591, 5.339], [5.046, 5.304, 8.493], [5.757, 1.38, 6.654], [9.838, 9.924, 9.891], [10.267, 6.33, 7.695], [10.137, 3.624, 11.543], [6.161, 8.542, 7.997], [0.676, 4.146, 8.499], [0.338, 1.298, 12.767], [8.3, 8.687, 6.327], [2.06, 7.514, 8.48], [2.782, 2.344, 6.263], [2.675, 0.008, 10.971], [6.246, 7.569, 5.554], [6.214, 5.723, 7.462], [8.745, 9.304, 10.856], [0.601, 8.946, 10.147], [0.02, 5.3, 11.59], [2.756, 3.814, 5.575], [6.211, 10.37, 6.18], [6.796, 2.129, 10.493], [10.495, 1.789, 7.814], [9.468, 9.701, 8.333], [2.093, 6.323, 6.17], [4.251, 1.66, 6.041], [4.595, 9.231, 9.915], [1.571, 2.273, 10.191], [6.655, 7.952, 10.72], [6.706, 8.83, 6.5], [8.045, 3.649, 6.195], [3.625, 9.209, 11.229], [5.906, 2.25, 12.977], [3.29, 5.213, 6.158], [7.842, 8.286, 13.107], [8.435, 1.936, 12.384], [4.947, 6.593, 9.462], [2.789, 1.605, 11.046], [5.525, 4.032, 9.369], [6.699, 10.398, 12.022], [7.517, 5.809, 13.97], [1.117, 7.121, 7.209], [6.914, 1.528, 12.021], [1.428, 1.684, 5.614], [7.371, 4.934, 5.367], [9.78, 4.975, 8.461], [1.627, 1.495, 13.743], [6.162, 5.963, 5.856], [6.855, 2.518, 6.219], [9.676, 9.382, 6.762], [8.59, 4.231, 7.635], [10.389, 1.69, 6.183], [5.624, 8.093, 9.458], [3.717, 4.89, 7.688], [0.492, 8.458, 6.517], [7.458, 8.983, 11.718], [9.177, 5.196, 9.928], [5.498, 2.406, 9.586], [8.643, 6.913, 13.645], [2.928, 9.192, 25.378], [6.482, 4.075, 19.097], [-0.545, 0.364, 21.682], [5.759, 7.898, 20.221], [1.178, 2.792, 24.948], [1.179, 8.04, 24.945], [8.219, 1.999, 21.163], [6.43, 6.751, 25.314], [1.718, 5.774, 19.427], [2.928, 5.376, 23.847], [4.679, 8.04, 24.946], [-0.54, 2.903, 21.525], [6.26, 2.844, 21.016], [4.588, 0.117, 19.833], [6.451, 5.697, 21.782], [-0.568, 0.127, 23.847], [3.104, 7.907, 21.119], [8.183, 0.549, 19.68], [-0.574, 3.942, 25.371], [4.677, 9.507, 23.558], [1.082, 1.837, 21.263], [4.614, 1.656, 21.271], [2.667, 9.548, 20.054], [6.603, 9.68, 19.987], [4.695, 6.585, 21.235], [6.22, 5.152, 17.368], [-0.571, 6.753, 25.314], [2.93, 1.502, 25.32], [1.179, 4.256, 23.556], [5.089, 1.19, 18.045], [9.872, 9.851, 19.838], [8.181, 9.511, 23.554], [1.181, 1.529, 23.366], [8.182, 6.782, 23.36], [8.178, 2.79, 24.94], [-0.57, 9.194, 25.372], [2.913, 4.116, 19.985], [6.426, 3.94, 25.367], [4.675, 1.528, 23.36], [6.43, 1.501, 25.311], [8.12, 6.648, 21.119], [1.318, 6.714, 21.151], [4.678, 6.779, 23.362], [2.941, 2.866, 21.554], [4.677, 2.79, 24.941], [8.178, 4.259, 23.553], [8.184, 1.531, 23.358], [-0.572, 5.376, 23.846], [1.181, 6.778, 23.362], [6.429, 0.124, 23.845], [3.979, 1.16, 16.54], [2.929, 3.943, 25.373], [4.197, 9.072, 12.683], [6.428, 5.376, 23.845], [2.929, 0.125, 23.851], [-0.553, 5.962, 21.567], [1.347, 3.008, 19.463], [6.269, 9.962, 17.988], [6.492, 2.488, 17.768], [2.888, 0.322, 21.738], [1.182, 9.504, 23.554], [8.18, 8.043, 24.942], [6.386, 0.292, 21.693], [2.928, 6.751, 25.317], [-0.571, 1.501, 25.317], [4.676, 4.257, 23.551], [2.918, 5.439, 21.705], [6.429, 9.192, 25.371], [7.797, 5.73, 19.453], [8.281, 3.237, 19.571], [-0.497, 9.713, 17.866], [0.754, 8.375, 20.208], [7.174, 4.923, 11.504], [7.853, 6.808, 17.171], [8.348, 8.509, 20.382], [-0.334, 4.32, 14.741], [0.748, 7.442, 17.337], [1.669, 7.936, 13.7], [4.654, 5.29, 19.662], [-0.471, 4.233, 18.522], [1.174, 0.432, 19.718], [2.792, 9.068, 18.17], [6.691, 3.766, 15.399], [8.235, 0.461, 16.78], [4.732, 0.407, 14.267], [1.46, 2.632, 14.866], [2.01, 0.089, 14.412], [9.767, 7.278, 14.725], [4.246, 2.651, 19.29], [2.563, 6.702, 15.737], [1.509, 0.977, 17.051], [4.369, 7.064, 17.478], [3.162, 4.661, 14.323]]}, "run_times": ["melt and quench of 2 cells with the learned potential PET-MAD, 64 runs (165 atoms): 3,746 to 5,618 s each on 4 vCPUs (AMD EPYC).", "r²SCAN relaxation, 124 runs (165 atoms): 135 to 843 s each on 16 vCPUs (AMD EPYC, Intel Xeon).", "HSE06 single point, 4 runs (165 atoms): 507 to 550 s each on 16 vCPUs (AMD EPYC)."]}